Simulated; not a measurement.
{"formula": "KIO3", "space_group": "R3m", "property": "relaxed structure and formation energy", "method": {"name": "r²SCAN", "program": "our DFT code", "known_error": "On oxides and halides in our tests, it missed measured formation enthalpies by 0.07 eV per atom and volumes by 1% on average. Its competing phases and elements may have used any of our builds. Put on one zero, their energies agreed within 0.13 meV per atom in nine of ten, but about one magnetic run in fifty ended in another state."}, "notes": ["A learned potential took the relaxation's first steps, and DFT finished it. No distortion of lower symmetry was looked for, except any that an order of spins or orbitals brings, so the crystal may be unstable against one.", "The values with spin–orbit coupling rest on a further run, with no atom moved. All the others leave it out. In our tests on six compounds, our DFT code and VASP differed by 0.01 eV per atom on average in the coupling's effect on the formation energy.", "The hull is built from a list of measured and predicted phases of these elements, in the same method. Most of those were relaxed by a learned potential and then loosely by DFT, which in a few left the potential's cell as it was.", "The formation energy is relative to bcc K, solid I₂ and O₂ molecules.", "The gap in r²SCAN is typically 20 to 30% too narrow, by our tests.", "With spin–orbit coupling a gap in r²SCAN is usually too narrow, so it needn't be nearer the real one than the gap without."], "values": {"formation_energy_eV_per_atom": -0.986, "energy_above_hull_meV_per_atom": 8, "cohesive_energy_eV_per_atom": 3.11, "band_gap_eV": 2.93, "gap_is_direct": true, "least_direct_gap_eV": 2.93, "density_g_per_cm3": 3.98, "volume_Å3_per_atom": 17.87, "magnetic_order": "none", "formation_energy_with_spin_orbit_eV_per_atom": -0.974, "band_gap_with_spin_orbit_eV": 2.7, "least_direct_gap_with_spin_orbit_eV": 2.7, "dimensions_of_bonding": 3, "is_polar": true, "nearest_neighbours_Å": {"I–O": 1.82, "K–O": 2.94}, "neighbours": {"K": "12 O (3 at 2.94, 6 at 3.17 and 3 at 3.54 Å) [KO₁₂ cuboctahedron]", "I": "3 O at 1.82 Å [IO₃ trigonal pyramid]", "O": "1 I at 1.82 Å and 4 K (1 at 2.94, 2 at 3.17 and 1 at 3.54 Å)"}, "shortest_distances_of_other_pairs_Å": {"K–I": 3.83}, "lowest_mixture_of_other_formulas": [{"formula": "K4I2O9", "space_group": "P6_3/mmc", "share_of_atoms": 0.529, "formation_energy_eV_per_atom": -1.098, "structure_is_from": "the Materials Project"}, {"formula": "KI3O8", "space_group": "Pnc2", "share_of_atoms": 0.423, "formation_energy_eV_per_atom": -0.562, "structure_is_by_analogy": true}, {"formula": "KI", "space_group": "Fm-3m", "share_of_atoms": 0.047, "formation_energy_eV_per_atom": -1.71, "structure_is_from": "the Materials Project"}], "energy_above_that_mixture_meV_per_atom": -87}, "measured": ["Measured on KIO3 (monoclinic): density 3.89 g/cm³ (298 K).", "Measured on KIO3 (P1): density 3.89 g/cm³ (298 K).", "Measured on KIO3 (triclinic, P1): density 3.89 g/cm³.", "Measured on KIO3 (P1): formation enthalpy -501.4 kJ/mol (298 K).", "Measured on KIO3 (P1): formation enthalpy -501.4 kJ/mol, or -1.039 eV/atom (298 K).", "Measured on KIO3 (P1): formation enthalpy -121.7 kcal/mol, or -1.0555 eV/atom.", "Measured on KIO3 (P1): optical gap 4.02 eV (single crystal, 298 K, optical absorption edge).", "Measured on KIO3 (P1): volume 17.76 Å³/atom (diffraction).", "Measured on KIO3 (P1): volume 17.78 Å³/atom (diffraction)."], "structure": {"cell": {"a": 6.24, "c": 7.95}, "sites": [["K", "3a", 0, 0, 0], ["I", "3a", 0, 0, 0.5043], ["O", "9b", 0.1484, 0.8516, 0.3963]], "relaxed_in": "r²SCAN", "before_relaxation": {"source": "a calculated one from the Materials Project", "space_group": "R3m", "cell": {"a": 6.203, "c": 7.864}, "sites": [["K", "3a", 0, 0, 0], ["I", "3a", 0, 0, 0.4985], ["O", "9b", 0.1488, 0.8512, 0.3883]]}}, "notes_on_the_results": {"notes": ["The crystal lies 8 meV per atom above another structure of this formula, one from the Materials Project in space group P1. That structure has a formation energy of −0.995 eV per atom and 17.8 Å³ per atom, and is listed with 20 atoms in its primitive cell. On its own mesh of k-points, that structure's gap is 3.5 eV in r²SCAN. The Materials Project or the COD lists a sample in that space group.", "No moments survive from a start with parallel spins.", "The band gap is direct, at the zone-boundary point k = (0, 0, 1.5). Here k is in the reciprocal axes of the conventional cell."]}, "run_times": {"relaxation_and_ground_state": ["Our DFT code, r²SCAN single point, 3 runs (5 atoms): from 3 s (80 k-points) to 11 s (500 k-points) on 4 vCPUs, summing to 20 s.", "Our DFT code, r²SCAN relaxation (5 atoms, 108 k-points, 7 steps): 5 s on 4 vCPUs (Intel Xeon 6975P-C).", "Our DFT code, r²SCAN single point with band energies, 2 runs (5 atoms, 108 k-points): 5 s (bands at 10 k-points) and 9 s (bands at 102 k-points) on 4 vCPUs.", "Our DFT code, r²SCAN+SOC single point with band energies, 2 runs (5 atoms, 80 k-points): 5 s (bands at 8 k-points) and 8 s (with a search for the band edges over many further k-points) on 4 vCPUs.", "Together these used 3.5 vCPU-minutes."]}}